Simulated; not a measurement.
{"formula": "Mg2AuBi", "space_group": "P4/mmm", "property": "electric field gradients and quadrupole couplings", "method": {"name": "r²SCAN", "program": "dft", "known_error": "These runs use's own PAW data, which differ from the ground state's."}, "notes": ["Spin–orbit coupling is left out, which can move the gradients at and beside Au and Bi. In our tests it moved some heavy elements' by next to nothing, and Bi's in Bi₂Se₃ by over half."], "caution": "Some of these results are doubtful; see the notes after them.", "structure": {"cell": {"a": 3.372, "c": 7.761}, "sites": [["Mg", "2g", 0, 0, 0.1963], ["Au", "1c", 0.5, 0.5, 0], ["Bi", "1d", 0.5, 0.5, 0.5]], "relaxed_in": "r²SCAN", "starting_structure": "a calculated one from the Alexandria database"}, "values": {"sites": {"Mg": {"Vzz_1e21_V_per_m2": 0.67, "asymmetry": 0.0, "isotope": "25Mg", "quadrupole_coupling_size_MHz": 3.21, "highest_NQR_line_MHz": 0.962}, "Au": {"Vzz_1e21_V_per_m2": 11.3, "asymmetry": 0.0, "isotope": "197Au", "quadrupole_coupling_size_MHz": 150, "highest_NQR_line_MHz": 74.9}, "Bi": {"Vzz_1e21_V_per_m2": -21.8, "asymmetry": 0.0, "Vzz_axis": "along c", "isotope": "209Bi", "quadrupole_coupling_size_MHz": 222, "highest_NQR_line_MHz": 37.1}}}, "ground_state": {"method": "r²SCAN", "program": "dft", "energy_above_hull_meV_per_atom": 97, "magnetic_order": "none"}, "notes_on_the_results": {"notes": ["The gradients are for atoms at rest. Vzz is the tensor's principal value of largest size. A coupling is the size of eQVzz/h, for the isotope's tabulated quadrupole moment Q (Stone, IAEA, INDC(NDS)-0833, 2021, and for Bi arXiv:2503.19488).", "By Löwdin's projections in the DFT code, Bi's p orbital along the axis of Vzz holds 1.51 electrons, and the two across it 1.20 each on average. These counts move charge from anions to cations, so they compare only between sites with like neighbours, and to about 0.03 electron. In our tests such counts followed large changes of a gradient, but not always those of about 10%.", "The gradient at Au is less sure than the known error says. Those of linear gold(I) were 11 to 38% too small, and those of square-planar gold(III) up to 1.9 mm/s off, most of all where the measured one is near zero.", "At Mg and Au, a coarser mesh of k-points may change the gradient by up to a quarter, or by 0.04 × 10²¹ V/m² where it is small."]}, "run_times": {"this_property": ["r²SCAN single point with electric field gradients (4 atoms, 11,520 k-points): 78 s on 4 vCPUs (Intel Xeon).", "r²SCAN single point with electric field gradients on a coarser k-mesh as a check (4 atoms, 4,536 k-points): 39 s on 4 vCPUs (Intel Xeon).", "r²SCAN single point (4 atoms, 2,352 k-points): 18 s on 4 vCPUs (AMD EPYC).", "Together these used 9.0 vCPU-minutes."]}}